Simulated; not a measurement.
{"series": "The Ti vacancy on TiAl (L10)", "what_changes": "the face", "about": "These values are gathered from the members' own records, and the series may have further members that aren't given here. A pair of members is compared in the methods that have both. The methods disagree on it if two put it in opposite orders, each by more than any stated margin, and it's otherwise too close to tell if one is within that margin. Signs are counted likewise. A percentage is null where the mean size is within the margin. Agreement between methods doesn't show that they're right.", "quantities": [{"quantity": "its migration barrier in the easiest direction, in eV"}, {"quantity": "its activation energy in the easiest direction, with its effective formation from the bulk at the exact composition, in eV", "methods_and_checks": ["Plane-wave DFT, on the structures of each member's meta-GGA, which began from a learned potential's search. PBEsol and RPBE are single points. A migration barrier is the highest saddle of the lowest route found on which the defect advances without end, over the lowest form that has the same atoms, which needn't lie on that route. The faces are bare and relaxed, and are ideal cuts unless a note says otherwise. A plane's energy here is the mean of an ideal cut's two sides, so a single face of another plane can be lower. This method missed its lab check. The main method differed from 11 measured barriers of a metal's own adatom, on faces of Al, Cu, Ir, Rh and W, by 22% on average (9 too high), and gave no value for 1 more. Our limit for passing is 20%. Vacancies, formation energies and compounds' faces are unchecked."]}]}